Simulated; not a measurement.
{"material": "amorphous Si₈₈N₁₂ at 2.424 g/cm³", "nominal_atomic_percent": {"N": 12.0, "Si": 88.0}, "how_its_cells_were_made": "Learned potentials (NEPs) cooled 6 melts of about 100 atoms (starting temperature 2500 to 3200 K) at 20 to 330 K/ps, at the stated density. Of several coolings of each, the amorphous one of lowest energy was annealed by the learned potential PET-MAD. The amorphous ones were 5 from NEP89 and 1 from the NEP fitted to PBEsol. VASP, in r²SCAN+rVV10 without spin, then relaxed each glass's atoms at 0 K. Springs hindered gas molecules from forming while it was hot. The density is an input. So fast a quench leaves far more dangling bonds than a real film has, and the composition may really crystallise or unmix.", "cell": "Number 5 of 6. One cell's values scatter about the glass's.", "atoms_in_the_cell": {"N": 12, "Si": 88}, "structure": {"method": "A learned potential's quench, last relaxed in r²SCAN+rVV10 by our DFT code.", "cubic_cell_side_angstrom": 12.183, "positions_angstrom": {"N": [[3.02, 11.33, 2.39], [2.63, 10.42, 10.53], [4.05, 1.84, 2.44], [11.18, 7.28, 9.57], [2.99, 4.32, 1.33], [5.71, 11.8, 1.83], [8.28, 7.82, 6.14], [0.84, 5.52, 2.68], [10.13, 9.42, 8.12], [9.29, 8.89, 3.42], [0.69, 9.36, 8.71], [7.72, 6.71, 3.63]], "Si": [[1.35, 2.8, 10.1], [10.14, 6.78, 0.99], [8.63, 1.94, 11.27], [2.99, 1.72, 11.5], [2.77, 2.57, 1.47], [3.39, 9.61, 2.44], [6.81, 6.79, 6.46], [12.03, 2.04, 6.57], [7.72, 11.73, 11.2], [6.53, 10.4, 5.59], [5.49, 6.95, 0.72], [7.33, 4.59, 5.78], [3.71, 5.99, 4.16], [6.97, 7.66, 10.92], [9.16, 10.34, 0.24], [2.52, 11.21, 6.99], [3.25, 3.82, 4.89], [4.61, 8.48, 8.84], [9.62, 4.38, 6.16], [8.56, 1.3, 5.58], [3.39, 8.93, 6.9], [1.63, 10.79, 9.15], [10.3, 3.14, 0.28], [6.6, 9.64, 7.95], [3.87, 3.11, 7.0], [1.04, 8.84, 7.02], [6.18, 3.32, 7.47], [8.76, 8.54, 1.73], [1.37, 11.84, 2.15], [4.94, 2.92, 3.49], [5.48, 4.38, 9.56], [6.77, 1.62, 4.16], [5.21, 0.11, 5.07], [0.1, 10.54, 3.68], [11.32, 8.98, 9.37], [8.8, 11.2, 5.55], [10.39, 2.54, 4.96], [3.29, 8.81, 10.83], [11.28, 9.93, 11.59], [1.49, 5.22, 1.06], [1.54, 6.69, 3.83], [7.08, 11.7, 8.93], [11.76, 4.61, 3.54], [1.16, 8.69, 2.74], [12.16, 8.15, 0.7], [7.85, 4.98, 3.38], [6.72, 2.3, 0.34], [1.72, 7.13, 11.69], [5.41, 9.12, 3.84], [10.94, 0.74, 8.36], [9.92, 10.49, 3.66], [4.77, 7.6, 5.46], [0.34, 6.24, 10.04], [0.57, 6.77, 6.08], [9.92, 4.64, 2.1], [4.99, 0.45, 9.19], [0.04, 4.28, 11.51], [4.29, 5.32, 1.94], [0.84, 1.85, 2.6], [6.77, 5.17, 11.56], [10.45, 10.91, 7.2], [8.82, 6.23, 11.31], [0.16, 3.77, 8.11], [1.0, 2.92, 4.66], [6.06, 6.67, 8.85], [7.58, 1.47, 7.68], [5.6, 11.17, 0.18], [7.11, 0.68, 2.04], [9.32, 11.96, 1.94], [0.48, 0.55, 9.96], [3.03, 4.2, 8.91], [5.12, 2.29, 10.74], [0.18, 11.95, 0.02], [3.72, 11.76, 10.94], [8.72, 8.37, 7.79], [6.41, 4.25, 1.65], [9.22, 2.3, 9.05], [10.09, 4.37, 8.42], [1.45, 5.68, 8.02], [10.74, 6.1, 5.09], [11.09, 1.26, 1.36], [4.62, 9.06, 0.49], [4.02, 0.8, 7.02], [9.62, 6.55, 9.18], [8.97, 7.57, 4.53], [6.77, 7.73, 2.5], [0.4, 10.83, 5.98], [4.36, 0.15, 2.8]]}}, "density": {"method": "It's an input.", "g_per_cm3": 2.42}, "pressure": {"method": "The static pressure at that density, in r²SCAN+rVV10 by our DFT code.", "known_error": "It was within 1.5 GPa of VASP's in 19 films. It depends on the quench, and isn't a prediction of a deposited film's stress.", "gpa": -0.8}, "thermal_conductivity": {"method": "Calculated by the harmonic theory of Allen and Feldman, in r²SCAN+rVV10 without spin, by our plane-wave PAW DFT code. That relaxed the cell's atoms again at its volume, to 0.003 eV/Å, and found its force constants by perturbation theory, at 500 eV and the k-point (¼, ¼, ¼). They were interpolated to 4×4×4 wavevectors. The long-ranged forces of the Born charges are left out in this cell, where the filled and empty levels at that k-point, which may be a defect's, lie within 0.5 eV, and the levels there are smeared by 0.05 eV. A mode's diffusivity sums its couplings to the others by the heat flux, and we gave that sum's delta function a Gaussian's standard deviation of 1.1 meV, which is four spacings of the lower half of the modes. The modes have Bose–Einstein statistics, and the structure is frozen at every temperature. Anharmonicity, the long free paths of sound waves, any electrons' heat and a film's interfaces are left out.", "known_error": "It failed its check, and can read far too low. For 17 films of silicon nitride, silicon and carbon at room temperature, it gave a median 0.7 of the measured value, and 0.4 to 1.0 for eight in ten. It told them apart no better than one constant does. Hydrogenated silicon came out at a third of the measured value, and a bulk diamond-like carbon at under a tenth. Three carbon films read 0.8 to 1.5 at room temperature, and 0.4 to 0.9 at 100 K.", "cautions": ["Some of these results are doubtful; see the notes after them."], "at_300_k_w_per_m_k": 0.776, "along_x_y_and_z_at_300_k_w_per_m_k": [0.772, 0.743, 0.814], "by_temperature_w_per_m_k": {"100 K": 0.447, "150 K": 0.601, "200 K": 0.69, "250 K": 0.743, "300 K": 0.776, "400 K": 0.813, "500 K": 0.832, "600 K": 0.842}, "notes_on_the_results": {"cautions": ["In this cell, halving or doubling the Gaussian changes the value at 100 K by 14%."]}}, "run_times": ["r²SCAN+rVV10 relaxation, perturbation theory and Allen–Feldman sums in our DFT code (100 atoms): 576 s on 16 vCPUs (AMD EPYC)."]}